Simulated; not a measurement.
{"formula": "MgZnSe2", "space_group": "Pna2_1", "property": "Bader charges", "method": {"name": "r²SCAN+rVV10, with Bader's analysis of the density", "program": "our DFT code", "known_error": "In our tests on over 100 crystals, our DFT code's and VASP's mean charges of an element differed by 0.01 e in the median, and by about 0.3 e at most, in perchlorates, where our DFT code's match a calculation with all the electrons."}, "notes": ["A Bader charge is not an oxidation state: in a salt it's usually smaller, and in an alloy it also counts how the atoms share the space.", "Our own script averages the atoms' charges, and gives any maximum of the density on a bond between two like atoms of a non-metal or metalloid to those atoms.", "The remaining notes are on the crystal's structure and ground state.", "The gap in r²SCAN+rVV10 is typically 20 to 30% too narrow, by our tests."], "structure": {"cell": {"a": 7.081, "b": 8.201, "c": 6.677}, "sites": [["Mg", "4a", 0.0867, 0.1235, 0], ["Zn", "4a", 0.0802, 0.6258, 0.0021], ["Se", "4a", 0.0743, 0.6182, 0.3691], ["Se", "4a", 0.0912, 0.1324, 0.3847]], "relaxed_in": "r²SCAN+rVV10", "starting_structure": "a calculated one from the Alexandria database"}, "values": {"mean_charges_e": {"Mg": 1.65, "Zn": 0.84, "Se": -1.25}, "mean_basin_volumes_Å3": {"Mg": 6.8, "Zn": 14.6, "Se": 37.8}}, "ground_state": {"method": "r²SCAN+rVV10", "program": "our DFT code", "energy_above_hull_meV_per_atom": 24, "magnetic_order": "none"}, "run_times": {"this_property": ["Our DFT code, r²SCAN+rVV10 single point with Bader charges (16 atoms, 96 k-points): 54 s on 4 vCPUs (AMD EPYC)."]}}